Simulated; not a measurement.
{"formula": "AlNbO4", "space_group": "C2/m", "property": "point defect", "of": {"defect": "interstitial Nb"}, "method": {"name": "r²SCAN supercell at one k-point, searched from several starting structures in PBEsol, relaxed in VASP, given its energies by single points in our DFT code, corrected for its size, and set against HSE06's band edges", "program": "VASP 6.6.1 for the supercells' structures, with our DFT code for their energies, our DFT code for the band edges and the permittivity, and pydefect 0.10.1 for the correction", "known_error": "This sort of defect wasn't checked systematically, but donors' levels deeper than 0.1 eV were 0.4 eV from measured ones on average, and anion vacancies' 0.6 eV; formation energies were 0.5 eV off for Schottky and Frenkel pairs, nearly all in halides, and a like calculation of neutral oxygen vacancies was 0.8 eV off. All those tests but the oxygen vacancies' had VASP's energies for the supercells, and not our DFT code's. The cells weren't relaxed again in our DFT code, which would usually change the energies only slightly. A capture's relaxation and emission peak are more sensitive to that."}, "notes": ["Charges from +5 to −1 were calculated, in a supercell of 96 atoms whose images lie 9.9 Å apart. There, at one mean-value k-point, away from Γ, VASP relaxed twelve defect structures with PBEsol, and then, with r²SCAN, the best at each charge that the defect held. A relaxation stops, often at its first step in the second functional, once it is predicted to gain under 4 meV more in the first or 8 meV in the second, and that gain is counted. One that runs out of steps may have up to 50 meV left. The size correction (after Kumagai and Oba) uses a static permittivity of 9.6 to 15.5 by axis.", "The remaining notes are on the crystal's structure and ground state.", "In a wide-gap oxide of Ti, V, Nb, Ta, Mo or W, the gap in r²SCAN is typically 0 to 15% below the measured edge of absorption, by our tests."], "caution": "Some of these results are doubtful; see the notes after them.", "structure": {"cell": {"a": 12.135, "b": 3.766, "c": 6.482, "beta": 107.77}, "sites": [["Al", "4i", 0.2021, 0, 0.3235], ["Nb", "4i", 0.1047, 0, 0.7369], ["O", "4i", 0.0572, 0, 0.3624], ["O", "4i", 0.1409, 0, 0.0265], ["O", "4i", 0.2631, 0, 0.6418], ["O", "4i", 0.3575, 0, 0.2964]], "relaxed_in": "r²SCAN", "starting_structure": "a calculated one from the Materials Project"}, "values": {"host_band_gap_eV": 5.12, "stable_charges": [5, 4, 3, 2, 1, 0, -1], "transition_levels": [{"charges": "+5/+4", "above_valence_band_eV": 2.1, "below_conduction_band_eV": 3.02}, {"charges": "+4/+3", "above_valence_band_eV": 2.51, "below_conduction_band_eV": 2.61}, {"charges": "+3/+2", "above_valence_band_eV": 3.56, "below_conduction_band_eV": 1.55}, {"charges": "+2/+1", "above_valence_band_eV": 3.81, "below_conduction_band_eV": 1.31}, {"charges": "+1/0", "above_valence_band_eV": 4.3, "below_conduction_band_eV": 0.82}, {"charges": "0/-1", "above_valence_band_eV": 4.72, "below_conduction_band_eV": 0.39}], "formation_energy_with_fermi_level_at_valence_band_top_eV": {"+5": -12.51, "+4": -10.42, "+3": -7.91, "+2": -4.34, "+1": -0.54, "0": 3.76, "-1": 8.48}, "formation_energy_with_fermi_level_in_mid_gap_eV": -0.24, "growth_for_these_energies": {"favours_the_defect": "most", "chemical_potentials_from_elements_at_0_K_eV": {"Nb": -0.79}, "in_equilibrium_with": ["solid Al₂O₃ from the Materials Project", "solid NbO₂ from the Materials Project"]}, "opposite_growth": {"chemical_potentials_from_elements_at_0_K_eV": {"Nb": -7.52}, "in_equilibrium_with": ["O₂ gas at 1000 K and 1 bar", "solid Al₂O₃ from the Materials Project"], "adds_to_formation_energy_eV": 6.73}, "unpaired_electrons": {"+5": 0, "+4": 1, "+3": 2, "+2": 1, "+1": 0, "0": 1, "-1": 0}, "capture_of_a_carrier": {"charge_before": 4, "captures": "electron", "zero_phonon_line_eV": 2.61, "relaxation_energy_eV": 0.8, "mean_phonon_energy_meV": 66, "huang_rhys_factor": null, "classical_barrier_to_nonradiative_capture_eV": null, "emission_peak_if_radiative_eV": 1.8, "emission_width_at_300_K_eV": 0.58}}, "ground_state": {"method": "r²SCAN", "program": "our DFT code", "energy_above_hull_meV_per_atom": 0, "magnetic_order": "none"}, "notes_on_the_results": {"notes": ["Aligned by the mean electrostatic potential, HSE06's valence-band top lies 0.76 eV below r²SCAN's, and its conduction-band bottom 0.36 eV above r²SCAN's, whose gap is 4.00 eV with the supercell's settings. Unless it is said below, a deep level stays put while those edges move, so its depth changes by that edge's shift.", "The formation energies and levels are from single points in our DFT code with r²SCAN, at the same k-point, on the structures that VASP relaxed: the perfect cell's and the defect's at charges of +5, +4, +3, +2, +1, 0 and −1. The elements' energies are our DFT code's too, as the chemical potentials are. The structures, the spins, the orbitals that decide which states count and the relaxation that follows a capture are VASP's. So are r²SCAN's own gap and band edges above, and the energy by which the perfect crystal traps a carrier, which therefore compares only roughly with the energies here.", "At a charge of +3, with two unpaired electrons and 81% of the atoms' spin on one Nb, it has 7 O at 2.17 to 2.30 Å. At a charge of +2, with one unpaired electron and 72% of the atoms' spin on one Nb, it has 7 O at 2.20 to 2.34 Å. At a charge of +4, with one unpaired electron and 84% of the atoms' spin on one Nb, it has 7 O at 2.10 to 2.31 Å. At a charge of +1, it has 4 O at 2.11 to 2.21 Å. At a charge of +5, it has 7 O at 2.01 to 2.37 Å.", "From its element at 0 K, whatever else that would form, it costs 0.79 eV less.", "At a charge of +4 the defect can capture an electron from the conduction-band bottom, which frees 2.61 eV. The atoms then move, by 1.5 amu^½ Å in mass-weighted distance, and give 0.80 eV to phonons, so the emission peaks at 1.80 eV. Of that relaxation, 0.26 eV is the correction for the cell's size, mostly for the ions' polarisation beyond it. The motion and its forces are only those within the cell. By the forces that set off that motion, the phonons' mean energy is 66 meV. That makes the band 0.54 eV wide at half its height in the cold, and 0.58 eV at 300 K. The classical barrier to capture and the Huang–Rhys factor are too sensitive to the small forces that were left on the initial structure to be given. Any error in HSE06's gap passes into these energies. Stiff modes rule the phonons' mean energy, so a Huang–Rhys factor made from it would be a lower bound. The electron is taken from its band's edge, though by this method it first traps itself in this crystal, by 0.38 eV, which would lower the zero-phonon line by as much. In our tests in GaN, this method's emission peaks were 0.15 to 0.9 eV too low.", "Where Nb has a partly filled d or f shell, its levels are less sure, since r²SCAN misplaces such a shell. At a charge of +5 the correction for the cell's size is 4.1 eV. It takes the charge as a point, and hasn't been tested here at so high a charge, so what rests on that state is less sure than usual.", "O₂ is taken as no richer than at 1000 K and 1 bar, and all else is at 0 K. With the Fermi level less than 2.64 eV above the valence-band top its energy is below zero, so it would form until it had pushed the Fermi level back.", "The size correction reaches 4.1 eV, so the energy at a charge of +5, +4 and +3 is less sure. By this method, the last electron at a charge of −1 is bound hardly more deeply, if at all, than one that traps itself in the perfect crystal, which gains 0.38 eV with its self-interaction avoided. So it may belong or pass to the host, and that charge may not be stable. Its structure at a charge of 0 and −1 isn't described here, and may differ by bonds that are broken or made. Each charge's spin was chosen in PBEsol, at a k-point that splits degenerate levels, so a higher one may be the true one. Only its likeliest places were calculated, so a lower one may have been missed. Only the nearest neighbours are listed, so longer bonds may be left out. In such a compound of Nb, HSE06's gap may be too wide as well as too narrow, and the levels' depths err with it. The edges' error also passes into the formation energies of charged states, and of those with a shallow or localised carrier."]}, "run_times": {"this_property": ["Our DFT code, r²SCAN single point, 9 runs: from 6 s (12 atoms, 72 k-points) to 93 s (97 atoms, 1 k-point, spin-polarised, charged cell) on 4 vCPUs, summing to 6.2 min.", "Our DFT code, HSE06 single point with band energies (12 atoms, 36 k-points, bands at 6 k-points): 28 s on 16 vCPUs (AMD EPYC).", "Our DFT code, r²SCAN single point with band energies (12 atoms, 128 k-points, bands at 4 k-points): 8 s on 4 vCPUs (AMD EPYC).", "Our DFT code, r²SCAN DFPT Γ-point phonons, permittivity and Born charges with their ground state (12 atoms, 72 k-points, further k-points of its own for the field's response): 14 s on 16 vCPUs (AMD EPYC).", "pydefect, finite-size charge corrections, 18 runs: 2 to 3 s each on 4 vCPUs (Intel Xeon), summing to 45 s.", "Its runs, timed or not, include those on the perfect crystal, and any on an element, but not those behind its hull of competing phases."]}}